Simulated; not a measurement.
{"formula": "CaCuN", "space_group": "P4/mmm", "property": "Bader charges", "method": {"name": "r²SCAN, with Bader's analysis of the density", "program": "our DFT code", "known_error": "In our tests on over 100 crystals, our DFT code's and VASP's mean charges of an element differed by 0.01 e in the median, and by about 0.3 e at most, in perchlorates, where our DFT code's match a calculation with all the electrons."}, "notes": ["A Bader charge is not an oxidation state: in a salt it's usually smaller, and in an alloy it also counts how the atoms share the space.", "Our own script averages the atoms' charges, and gives any maximum of the density on a bond between two like atoms of a non-metal or metalloid to those atoms.", "Electrons between the atoms, as in an electride, count as an atom's unless the density has a maximum there."], "caution": "The crystal's structure or ground state is in some doubt; see the notes after the results.", "values": {"mean_charges_e": {"Ca": 1.45, "Cu": 0.17, "N": -1.62}, "mean_basin_volumes_Å3": {"Ca": 12.9, "Cu": 18.4, "N": 14.5}}, "structure": {"cell": {"a": 3.54, "c": 3.662}, "sites": [["Ca", "1a", 0, 0, 0], ["Cu", "1d", 0.5, 0.5, 0.5], ["N", "1c", 0.5, 0.5, 0]], "relaxed_in": "r²SCAN", "starting_structure": "a calculated one from the Alexandria database"}, "ground_state": {"method": "r²SCAN", "program": "our DFT code", "energy_above_hull_meV_per_atom": 89, "magnetic_order": "none"}, "notes_on_the_results": {"notes": ["The remaining notes are on the crystal's structure and ground state.", "The crystal lies 89 meV per atom above another structure of this formula, one from Alexandria in space group P4_2/mmc.", "The ground state's bands, in r²SCAN, touch or overlap only slightly, and that functional can close a real gap."]}, "run_times": {"this_property": ["Our DFT code, r²SCAN single point with Bader charges (3 atoms, 4,394 k-points): 14 s on 4 vCPUs (Intel Xeon)."]}}